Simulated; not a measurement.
{"formula": "CaMgO2", "space_group": "Pmmn", "property": "spin–orbit splittings at the band edges", "method": {"name": "r²SCAN with spin–orbit coupling", "program": "dft", "known_error": "In our tests on 11 semiconductors with no atom heavier than tellurium, r²SCAN's split-off energies were typically 5% under the measured ones (in Carrier and Wei, arXiv:cond-mat/0403409), while its gaps are usually too narrow, and its spin splittings have had only one test against measurement (Sakano et al., arXiv:1205.3005)."}, "notes": ["The bands, and so the gap, were made self-consistent with spin–orbit coupling, with no atom moved.", "The crystal has an inversion, which with time reversal keeps every level twofold, so no band's spins are split.", "The remaining notes are on the crystal's structure and ground state.", "The gap in r²SCAN is typically 20 to 30% too narrow, by our tests."], "structure": {"origin_choice": 2, "cell": {"a": 3.148, "b": 4.598, "c": 6.398}, "sites": [["Ca", "2a", 0.25, 0.25, 0.1347], ["Mg", "2a", 0.25, 0.25, 0.6162], ["O", "2b", 0.25, 0.75, 0.147], ["O", "2b", 0.25, 0.75, 0.6022]], "relaxed_in": "r²SCAN", "starting_structure": "a calculated one from the Open Quantum Materials Database"}, "values": {"r²SCAN_gap_without_the_coupling_eV": 5.08, "r²SCAN_gap_with_the_coupling_eV": 5.08, "valence_top_at": "Γ", "conduction_bottom_at": "Γ", "valence_spin_splitting_meV": 0, "valence_spin_splitting_coefficient_α_eV_Å": 0, "conduction_spin_splitting_meV": 0, "conduction_spin_splitting_coefficient_α_eV_Å": 0}, "ground_state": {"method": "r²SCAN", "program": "dft", "energy_above_hull_meV_per_atom": 95, "magnetic_order": "none"}, "notes_on_the_results": {"notes": ["Without the coupling, the valence edge at Γ has three levels within 147 meV. With it, the second pair of levels there lies 39 meV lower than the first, and the third 155 meV lower. The closest fit to one threefold level has a split-off energy of 39 meV. That doesn't count as a value, since unrelated levels can fit so small an energy by chance.", "Without the coupling, the conduction edge isn't a threefold level that lies clear of the other bands, so it gets no split-off energy."]}, "run_times": {"this_property": ["r²SCAN+SOC single point with band energies (8 atoms, 96 k-points, with a search for the band edges over many further k-points): 12 s on 16 vCPUs (Intel Xeon)."]}}